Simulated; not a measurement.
{"property": "binding of a point defect to a dislocation", "host": "AlN", "host_structure": "wurtzite", "dislocation": "threading edge (a-type) dislocation", "burgers_vector": "1/3⟨11-20⟩, 3.11 Å long", "line": "[0001]", "glide_plane": "{1-100}", "form": "4 ring (rings as seen along the line)", "defect": "V in place of Al", "series": ["Substitutes for Al, and its vacancy, at the threading edge (a-type) dislocation (4 ring) in AlN, by defect", "V in place of Al at the dislocations of AlN, by dislocation"], "definition": "The defect's energy in the perfect crystal less that at its best place found at the core, each over the same cell without it, so that a positive value means attraction. The defect is defined by the atoms added and removed, and may take any shape. The main value has the Fermi level at the middle of each method's own gap, and on each side the charge that HSE06 makes stable there, among those found. The cores' own bands keep their filling.", "cell": "A periodic cell of 680 atoms, 10.0 Å long along the line, has two straight dislocations of opposite sign. Each lies 18 Å from the nearest other, and the cell was strained to cancel its mean stress, except along the line. One dislocation takes the defect.", "method": "Plane-wave PAW DFT in our DFT code, at 0 K, with no vibrations or spin–orbit coupling. Every run has a cutoff of 330 eV (the middle of its fade, and below the program's default for many elements) and Gaussian smearing of 0.01 eV. r²SCAN relaxed the structures, at its own lattice. The values in HSE06 and a dielectric-dependent r²SCAN hybrid (23.6% exact exchange, which is 1/ε∞ in r²SCAN) are single points on those. Each supercell's energy follows our DFT code's search for lower electronic states, magnetic ones included. The reference is a perfect supercell of 672 atoms with the same length along the line. Forces are under 0.02 eV/Å, at the k-point (¼, ¼, ¼). Charged cells have Kumagai and Oba's correction, with r²SCAN's static permittivity (a mean of 8.2), and the two cells are aligned by the potential at the atoms farthest from the cores. A charge counts only where our own test finds its carriers bound to the defect, and not spread through the cell or along a core. A carrier that only a hybrid's own relaxation would trap is missed.", "search": "At the core the learned potential PET-OMat made 63 relaxations, from unlike sites and from random leaps. At each charge of the main search another learned potential relaxed 43 starts. DFT relaxed 23 structures: the lowest of those and some sites picked for their strain or bonding, and at other charges its own lowest and some with a bond opened. The perfect crystal was searched likewise, with 6 in DFT.", "known_errors": "This kind of calculation missed its small check against measurements. In Si, r²SCAN binds neutral O 44% and neutral B 90% more strongly than measured, and neutral Au 53% more weakly, though measurements average over sites. A weaker check of sites, mostly against images of nitride alloys, passed with 9 of 10: in eight cases in GaN, AlN and diamond (four from one experiment) r²SCAN puts the solute on the observed side of the core, as its size alone would, and in GaN it picks the dislocation that gathers more Al, but not the one that gathers more Mg. Binding energies in other hosts, and the charge levels, are unchecked. In 15 repeats, a cell with 1.8 times the atoms changed r²SCAN's binding by 0.025 eV (3%) on average, and by up to 0.08 eV (20%) for a charged dopant in GaAs. In 5, a longer line changed it by 0.016 eV (1%) on average. In 29 random cases, two searches from different seeds, one twice as wide and neither with exchanges of atoms, gave main values within 0.05 eV in 25. For a vacancy and an interstitial in SiC they differed by 0.6 and 0.7 eV (19 and 66%). In 6 cases the energy at some charge differed by over 0.1 eV, so the other charges and the levels are less sure. On 67 bindings in 14 semiconductors, r²SCAN in VASP differed by 0.024 eV (2%) on average, and at most by 0.18 eV (43%), for Cu in InP. That leaves out five in which VASP ended in another spin state, and those in which it gave no value. In 58 tests of r²SCAN, PBEsol and RPBE on small cells, these settings gave forces within 0.5% of those at 600 eV with the default cores.", "doubts": ["Some of these results are doubtful; see the notes after them."], "charge": {"at_the_core": 0, "in_the_perfect_crystal": 0}, "binding_energy_eV": {"r²SCAN": 1.44, "HSE06": 1.41, "dielectric-dependent r²SCAN hybrid": 1.53}, "agreement": "All find attraction. They span 0.12 eV, or 8% of their mean size.", "by_charge": {"+2": {"r²SCAN at the core": "4 N at 1.72–1.84 Å, 0.0 μB", "r²SCAN in the perfect crystal": "4 N at 1.82–1.83 Å, 0.0 μB", "binding_eV": {"r²SCAN": 1.18, "HSE06": 1.22}}, "+1": {"r²SCAN at the core": "3 N at 1.71–1.88 Å, 1.0 μB", "r²SCAN in the perfect crystal": "4 N at 1.87–1.92 Å, 1.0 μB", "binding_eV": {"r²SCAN": 1.14, "HSE06": 1.01}}, "0": {"r²SCAN at the core": "5 N at 2.11–2.31 Å, 2.0 μB", "r²SCAN in the perfect crystal": "4 N at 1.97–2.01 Å, 2.0 μB", "binding_eV": {"r²SCAN": 1.44, "HSE06": 1.41}}, "−1": {"r²SCAN at the core": "6 N at 2.18–2.71 Å, 3.0 μB", "r²SCAN in the perfect crystal": "4 N at 2.05–2.11 Å, 3.0 μB", "binding_eV": {"r²SCAN": 2.7, "HSE06": 2.69}}, "−2": {"r²SCAN at the core": "3 N at 1.88–2.07 Å, 4.0 μB, but not stable while the clean core is neutral, so the core itself may hold these carriers", "r²SCAN in the perfect crystal": "4 N at 2.04–2.18 Å, 4.0 μB, and metastable, as freeing carriers to a band gains 0.19 eV"}}, "charge_levels": {"about": "Transitions between the charges that count, in eV above the perfect crystal's valence edge, so with no shallow, hydrogen-like ones. HSE06 has only the charges that r²SCAN makes stable in or near its gap, at the core or in the crystal. The core's are given only within the window in which the clean core stays neutral, as judged by the clean array's bands and by opening a bond to trap two carriers, with like trials of one. Here it's narrowed by a deeper trap, which separate runs found by relaxing a guest's charged form without the guest.", "r²SCAN": {"crystal's_gap": 4.91, "in_the_perfect_crystal": {"+2/+1": 1.16, "+1/0": 2.0, "0/−1": 4.18}, "window": [0.56, 3.09], "at_the_core": {"+2/+1": 1.2, "+1/0": 1.7, "0/−1": 2.92}, "binding_eV_with_the_Fermi_level_at_the_window's_ends": [1.18, 1.61]}, "HSE06": {"crystal's_gap": 5.59, "in_the_perfect_crystal": {"+2/+1": 1.32, "+1/0": 2.29, "0/−1": 4.67}, "window": [0.63, 3.72], "at_the_core": {"+2/+1": 1.53, "+1/0": 1.88, "0/−1": 3.39}, "binding_eV_with_the_Fermi_level_at_the_window's_ends": [1.22, 1.74]}}, "by_place": {"about": "r²SCAN's binding at each unlike place that it relaxed, with the charge 0 there and in the perfect crystal.", "columns": ["x from the core's middle (Å)", "y", "the clean site's volume (% over the crystal's)", "nearest atoms", "binding (eV)"], "rows": [[0.0, 0.3, 8.5, "5 N at 2.11–2.31 Å", 1.44], [0.1, 0.2, 8.5, "5 N at 2.10–2.46 Å", 1.16], [-2.2, 1.6, 12.4, "3 N at 1.77–1.98 Å", 1.05], [1.1, -1.1, -0.8, "4 N at 1.84–2.22 Å", 0.86], [0.0, -2.5, -8.9, "4 N at 1.91–1.95 Å", -0.04], [13.2, -0.7, -1.1, "4 N at 1.96–2.00 Å", -0.05, "between the dislocations"], [2.8, -2.2, -6.6, "4 N at 1.90–2.00 Å", -0.1]]}, "structures_in_r²SCAN": {"about": "Of the main states. Atoms are given in Å from the guest, with z along the line, and at the core y normal to {1-100}. The crystal's nearest neighbours are 1.89 Å apart. A Löwdin charge depends on its basis, and suits only a comparison of the two places.", "clean_core": {"period_ang": 4.98, "in_4.98_ang_of_line": {"rings_of_3_4_5_or_7_atoms": {"4": 2}, "atoms_without_their_four_usual_neighbours": {"Al bonded to 5 N": 1, "N bonded to 5 Al": 1}}, "shortest_and_longest_bonds_ang": {"Al–N": [1.82, 2.23]}, "least_and_greatest_bond_angle_deg": [71, 149]}, "at_the_core": {"ang_from_the_core's_middle": 0.3, "side": "level with its middle", "clean_site's_Voronoi_volume_percent_over_the_crystal's": 8.5, "clean_site's_neighbours": {"N": 5}, "electron's_potential_energy_at_the_clean_site_over_the_far_atoms'_eV": -1.18, "nearest_atoms": "5 N at 2.11–2.31 Å", "ang_off_its_site": 0.19, "host_atoms_that_moved_over_0.3_bonds": 0, "Lowdin_charge_e": 1.33, "moment_added_to_the_cell_muB": 2.0, "guest's_Hirshfeld_moment_muB": 1.85, "atoms": ["V 0.00 0.00 0.00", "N -1.29 -1.64 -0.37", "N 1.31 -1.64 -0.37", "N 1.86 1.12 -0.31", "N -1.86 1.14 -0.31", "N 0.00 0.00 2.31", "N 0.01 -0.02 -2.69", "Al 0.01 -2.76 0.26", "Al -1.24 -1.70 -2.22", "Al 1.82 1.14 -2.20", "Al 1.27 -1.72 -2.21", "Al -1.85 1.17 -2.19", "Al 1.69 2.91 0.27", "Al -1.71 2.93 0.27"]}, "in_the_perfect_crystal": {"nearest_atoms": "4 N at 1.97–2.01 Å", "ang_off_its_site": 0.06, "host_atoms_that_moved_over_0.3_bonds": 0, "Lowdin_charge_e": 1.22, "moment_added_to_the_cell_muB": 2.0, "guest's_Hirshfeld_moment_muB": 1.73, "relaxation_volume_from_the_cell's_pressure_ang3": 3.6, "atoms": ["V 0.00 0.00 0.00", "N 1.63 -0.94 -0.55", "N -1.64 -0.94 -0.55", "N 0.00 1.89 -0.55", "N 0.00 0.00 2.01", "N 0.00 0.00 -2.98", "Al 1.57 -0.91 -2.44", "Al 0.00 1.82 -2.44", "Al -1.57 -0.91 -2.44", "Al -1.56 -0.90 2.56", "Al 0.00 1.80 2.56", "Al 1.56 -0.90 2.56", "Al 3.14 0.00 0.07", "Al -1.57 2.72 0.07", "Al -3.14 0.00 0.07", "Al 1.57 -2.71 0.07", "Al -1.57 -2.71 0.07", "Al 1.57 2.72 0.07"]}}, "notes_on_the_results": {"doubts": ["With the guest replaced by Al again, the dislocation relaxed up to 0.23 eV below the clean cell in r²SCAN. In every method such a fall is taken off the binding of each state whose core has changed in that way, which the main one's hasn't. A state that is only about halfway there is unsure by the whole fall, and a level includes any difference between its two charges' falls."]}, "run_times": ["r²SCAN relaxation of the host alone in the dipole's cell, with a search for lower electronic states, in our DFT code (680 atoms): 462 s on 16 vCPUs (AMD EPYC).", "a search of a defect's sites and shapes, with the learned potential PET-OMat, 2 runs (672 to 680 atoms): 413 to 511 s each on 16 vCPUs (AMD EPYC).", "r²SCAN relaxation of the defect in the dipole's cell, with a search for lower electronic states, in our DFT code, 23 runs (680 atoms): 32 to 79 s each on one H100.", "relaxations with a learned potential, and not DFT, 10 runs (672 to 680 atoms): 4 to 23 s each on one shared H100.", "r²SCAN relaxation of the host after the guest has left, in the dipole's cell, with a search for lower electronic states, in our DFT code, 2 runs (680 atoms): 23 to 24 s each on one H100.", "HSE06 single point of the defect in the dipole's cell, with a search for lower electronic states, in our DFT code, 5 runs (680 atoms): 46 to 147 s each on one H100.", "HSE06 single point of the host alone in the dipole's cell, with a search for lower electronic states, in our DFT code (680 atoms): 38 s on one H200.", "HSE06 single point of the host after the guest has left, in the dipole's cell, with a search for lower electronic states, in our DFT code (680 atoms): 40 s on one H100.", "r²SCAN relaxation of carriers that the clean core traps, in the dipole's cell, with a search for lower electronic states, in our DFT code, 4 runs (680 atoms): 784 to 5,592 s each on 16 vCPUs (AMD EPYC, Intel Xeon).", "r²SCAN relaxation of the host after the guest has left, in the dipole's cell, with a search for lower electronic states, in our DFT code (680 atoms): 2,333 s on 16 vCPUs (Intel Xeon).", "HSE06 single point of carriers that the clean core traps, in the dipole's cell, with a search for lower electronic states, in our DFT code (680 atoms): 1,411 s on 32 vCPUs (Intel Xeon).", "HSE06 single point of the host after the guest has left, in the dipole's cell, with a search for lower electronic states, in our DFT code (680 atoms): 1,830 s on 32 vCPUs (Intel Xeon).", "dielectric-dependent r²SCAN hybrid single point of the defect in the dipole's cell, with a search for lower electronic states, in our DFT code (680 atoms): 212 s on one H100.", "dielectric-dependent r²SCAN hybrid single point of the host alone in the dipole's cell, with a search for lower electronic states, in our DFT code (680 atoms): 60 s on one H200.", "r²SCAN relaxation of the host alone in the perfect supercell, with a search for lower electronic states, in our DFT code (672 atoms): 371 s on 16 vCPUs (AMD EPYC).", "r²SCAN relaxation of the defect in the perfect supercell, with a search for lower electronic states, in our DFT code, 6 runs (672 atoms): 32 to 70 s each on one H100.", "HSE06 single point of the defect in the perfect supercell, with a search for lower electronic states, in our DFT code, 5 runs (672 atoms): 43 to 202 s each on one H100.", "HSE06 single point of the host alone in the perfect supercell, with a search for lower electronic states, in our DFT code (672 atoms): 45 s on one H200.", "dielectric-dependent r²SCAN hybrid single point of the defect in the perfect supercell, with a search for lower electronic states, in our DFT code (672 atoms): 71 s on one H100.", "dielectric-dependent r²SCAN hybrid single point of the host alone in the perfect supercell, with a search for lower electronic states, in our DFT code (672 atoms): 54 s on one H200."]}